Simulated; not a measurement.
{"formula": "Cr3CoAs4", "space_group": "P2/m", "property": "electric field gradients and quadrupole couplings", "method": {"name": "r²SCAN", "program": "dft", "known_error": "In our tests on 74 crystals, none a known magnet or with a U, 83 quadrupole couplings lay typically 10% from the measured ones, but small ones can be far off, and in four salts with nearly degenerate d orbitals Fe's Mössbauer splittings were mostly 1.6 to 3 times too large."}, "notes": ["The gradients are for atoms at rest. Vzz is the tensor's principal value of largest size. A coupling is the size of eQVzz/h, for the isotope's tabulated quadrupole moment Q (Stone, IAEA, INDC(NDS)-0833, 2021). A site's number counts its element's sites in the structure's order.", "The gradients are those of the magnetic state, whose order, uneven filling of the orbitals or slight distortion can give a site a gradient or an asymmetry that the structure's symmetry forbids. Where it makes a site's atoms differ, the largest is given. An NQR line leaves out the hyperfine field of that order, which would split it.", "The remaining notes are on the crystal's structure and ground state.", "r²SCAN puts the magnetic metals Cr, Fe and Co too low in energy beside many of their compounds, so one that has been made can seem unstable, most of all where that element is among its competing phases.", "r²SCAN can give a metal moments that are too large, or that the real one lacks, and can choose the wrong order.", "r²SCAN's large moments on Cr made several metals' volumes over 5% too large in our tests."], "caution": "Some of these results are doubtful; see the notes after them.", "values": {"sites": {"Cr1": {"Vzz_1e21_V_per_m2": -1.87, "asymmetry": 0.58, "isotope": "53Cr", "quadrupole_coupling_size_MHz": 6.79, "highest_NQR_line_MHz": 3.58}, "Cr2": {"Vzz_1e21_V_per_m2": -1.14, "asymmetry": 0.63, "isotope": "53Cr", "quadrupole_coupling_size_MHz": 4.14, "highest_NQR_line_MHz": 2.2}, "Cr3": {"Vzz_1e21_V_per_m2": -2.03, "asymmetry": 0.63, "isotope": "53Cr", "quadrupole_coupling_size_MHz": 7.37, "highest_NQR_line_MHz": 3.92}, "Co": {"Vzz_1e21_V_per_m2": 0.97, "asymmetry": 0.88, "isotope": "59Co", "quadrupole_coupling_size_MHz": 9.81, "highest_NQR_line_MHz": 1.93}, "As1": {"Vzz_1e21_V_per_m2": 5.99, "asymmetry": 0.56, "Vzz_axis": "at 50° to its shortest bond (to Co)", "isotope": "75As", "quadrupole_coupling_size_MHz": 45.1, "highest_NQR_line_MHz": 23.7}, "As2": {"Vzz_1e21_V_per_m2": 4.88, "asymmetry": 0.17, "Vzz_axis": "at 26° to its shortest bond (to Co)", "isotope": "75As", "quadrupole_coupling_size_MHz": 36.7, "highest_NQR_line_MHz": 18.5}}}, "structure": {"cell": {"a": 5.377, "b": 3.693, "c": 6.422, "beta": 90.19}, "sites": [["Cr", "1a", 0, 0, 0], ["Cr", "1d", 0.5, 0, 0], ["Cr", "1f", 0, 0.5, 0.5], ["Co", "1h", 0.5, 0.5, 0.5], ["As", "2m", 0.267, 0, 0.6598], ["As", "2n", 0.2575, 0.5, 0.1735]], "relaxed_in": "r²SCAN", "starting_structure": "a calculated one, made by putting other elements into a structure from the Materials Project or the Crystallography Open Database and relaxing it with the learned potential PET-OMat"}, "ground_state": {"method": "r²SCAN", "program": "dft", "energy_above_hull_meV_per_atom": 37, "magnetic_order": "ferrimagnetic"}, "notes_on_the_results": {"notes": ["By Löwdin's projections, As1's p orbital along the axis of Vzz holds 1.21 electrons, and the two across it 1.28 each on average; As2's p orbital along the axis of Vzz holds 1.24 electrons, and the two across it 1.29 each on average. These counts move charge from anions to cations, so they compare only between sites with like neighbours, and to about 0.03 electron. In our tests an imbalance of under 0.2 electron followed the gradient poorly.", "At Cr1, Cr2, Cr3 and Co, a coarser mesh of k-points may change the gradient by up to a quarter, or by 0.04 × 10²¹ V/m² where it is small.", "Where the asymmetry is near 1, Vzz's sign and axis say little.", "The remaining notes are on the crystal's structure and ground state.", "The crystal's relaxation began in space group Pm with 8 atoms in the primitive cell, and ended within 0.03 Å of the higher symmetry of space group P2/m.", "A non-collinear magnetic order, of which none was calculated, is likely to be lower.", "Against the structure on which the magnetic orders were first compared, the lowest one's relaxation strains the crystal by up to 3.7% and shifts atoms by up to 0.10 Å."]}, "run_times": {"this_property": ["r²SCAN single point with electric field gradients, 2 runs (8 atoms, spin-polarised): 88 s (1,456 k-points) and 2.8 min (2,970 k-points) on 16 vCPUs (AMD EPYC).", "r²SCAN single point (8 atoms, 672 k-points, spin-polarised): 58 s on 16 vCPUs (AMD EPYC).", "Together these used 84 vCPU-minutes."]}}